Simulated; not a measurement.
{"material": "amorphous SiO₂/largely crystalline HfO₂ with an oxide layer of 75% Na and 25% Mo", "family": "dipole layers between amorphous silica and largely crystalline hafnia", "design": {"dopant": "Na", "codopant": "Mo", "share": 25}, "added_cations_1e14_per_cm2": {"Mo": 1.81, "Na": 5.44}, "method": "Learned potentials made this structure. NEP89 quenched the two films, and PET-MAD relaxed them, and then, with every mass set to 25 u, melted the middle of the stack at 5000 K, held it at 3200 K for 4.5 ps, cooled it to 1400 K in 9 ps and then to 100 K, and relaxed it. r²SCAN at 500 eV (PAW, Γ point, dipole correction) then relaxed it for up to 12 steps, towards 0.12 eV/Å. Atoms tagged 0 stayed where the potentials put them, and those tagged 2 moved as one body. The undoped stacks' and crystalline oxides' values were calculated beforehand in the DFT code, with the same PAW files. A threshold shift is the vacuum step of a blank, which is the same stack with a layer of HfO₂, less this stack's.", "check_against_measurements": "This method missed its check: for six elements, differences between mean shifts were 0.32 V off, where 0.25 was allowed and predicting no change gives 0.44. That supports a large change's direction, and not its size. The other quantities are unchecked. No measured shift was compared for Mo. No measured shift was compared for Na.", "limits": "There is no silicon channel, gate metal or fixed charge, and the layer was put at the interface by hand. The potentials have no explicit long-range electrostatics. PET-MAD's energies favour large dipoles more than r²SCAN's do, so it probably exaggerates differences between layers. The slab's free faces can set its gap. The melt's height is fixed by an assumed volume for each oxide, which the added thickness mostly repeats.", "note": "This is one small glass. Its step scatters from glass to glass by 0.6 to 1.2 V, depending on the layer, so only the mean of many is a prediction. A state's shares are as the DFT code divides it among the atoms, and another division would give other shares.", "zero_of_the_shifts": "The blank only adds HfO₂ to HfO₂, which should shift nothing, yet its vacuum step lies 0.26 ± 0.05 V from that of the stack with no layer, for an unknown cause. So the zero of these shifts is unsure by about that much, and those from the blank were mostly more negative than the measured ones.", "threshold_shift_of_all_cells_V": {"mean": -1.388, "standard_error": 0.07, "cells": 127, "mean_from_the_stack_with_no_layer": -1.122}, "r2SCAN": {"vacuum_step_hafnia_less_silica_eV": 0.665, "slab_gap_eV": 2.325, "highest_filled_state_shares": {"O": 0.94, "Si": 0.04, "Hf": 0.0, "Na": 0.01, "Mo": 0.0}, "lowest_empty_state_shares": {"O": 0.4, "Si": 0.01, "Hf": 0.02, "Na": 0.01, "Mo": 0.57}, "threshold_shift_V": -2.093, "largest_force_left_eV_per_angstrom": 0.658, "dopants": {"Mo": {"effective_coordination_number": 3.8, "oxygen_bond_angstrom": 1.781, "share_of_its_oxygens_on_Si": 0.44, "share_of_its_oxygens_on_Hf": 0.22}, "Na": {"effective_coordination_number": 4.29, "oxygen_bond_angstrom": 2.312, "share_of_its_oxygens_on_Si": 0.74, "share_of_its_oxygens_on_Hf": 0.35}}, "Si_O_Si_bridges": 41, "oxygens_on_one_Si": 14, "O_O_bonds": 0}, "structure_from_the_learned_potentials": {"cell_angstrom": [10.5, 10.5, 29.0], "elements": "O Si Si Si O O O Si O O O Si Si O Si O Si Si Si O Si O O Si O O O Si Si O O O O O Si O O Si O O Si O O O O Si O O Si O O O O Si O Si O O O Si Si O O Si O O O O O O O O O O O O O O O Hf O O O Hf O O O Hf O O Hf O Hf O O O O Hf O O O Hf O O Hf O O Hf Hf Hf O O O Hf O Hf O O O O O Hf Hf Hf Hf O O O Hf Hf O O Hf O O O Hf Hf Hf O Hf O O O O Na O O Mo O O Na Na O Na Na Mo O Na O O", "tags": "00111100000110111001000110100110001110100111110011010100111110001101111012212111111212121221211121122221122121122121221212122111122212221121222111111111111111111", "positions_angstrom": [[3.377, 3.662, 6.068], [4.443, 4.417, 7.052], [7.283, 6.618, 9.261], [8.734, 5.587, 14.106], [9.982, 4.172, 9.966], [3.838, 8.622, 10.678], [4.053, 10.207, 8.517], [3.452, 9.07, 7.514], [10.32, 10.194, 5.882], [0.429, 7.787, 7.165], [9.6, 4.135, 7.38], [2.374, 8.033, 13.795], [4.574, 9.974, 10.046], [0.727, 4.237, 5.424], [6.227, 1.993, 15.863], [6.204, 9.863, 9.952], [9.086, 1.393, 11.528], [1.226, 7.245, 8.513], [0.24, 4.218, 8.498], [1.114, 8.952, 13.984], [5.361, 7.169, 6.996], [0.87, 9.965, 8.336], [9.397, 2.346, 5.391], [7.519, 8.327, 14.903], [10.426, 1.236, 10.498], [4.699, 8.564, 6.61], [9.22, 0.295, 15.527], [9.644, 3.925, 5.793], [10.428, 0.563, 9.012], [9.524, 1.362, 13.103], [8.253, 10.49, 11.359], [4.219, 6.012, 6.929], [7.773, 5.666, 8.024], [6.551, 6.678, 6.004], [3.642, 2.243, 11.51], [4.763, 3.517, 11.193], [7.608, 4.754, 14.887], [0.819, 9.331, 6.836], [6.975, 2.927, 16.962], [2.749, 7.837, 8.352], [1.814, 3.294, 6.271], [7.981, 7.952, 9.936], [4.18, 0.828, 10.834], [8.395, 7.185, 14.008], [5.618, 0.547, 16.248], [2.754, 7.362, 10.813], [6.019, 4.172, 6.659], [0.948, 5.666, 8.61], [7.81, 9.606, 10.017], [8.957, 10.169, 9.022], [9.992, 1.498, 7.758], [0.291, 3.918, 17.573], [1.41, 1.772, 5.86], [3.695, 4.265, 10.132], [2.364, 9.515, 6.386], [7.235, 5.285, 6.514], [3.375, 5.861, 10.387], [2.545, 3.138, 10.559], [1.247, 7.632, 10.126], [8.735, 4.415, 11.028], [8.813, 1.527, 14.623], [4.112, 3.984, 8.577], [5.928, 7.349, 8.524], [10.37, 1.303, 6.177], [8.3, 2.812, 11.263], [3.261, 1.941, 12.994], [1.483, 3.366, 7.869], [7.566, 5.444, 10.445], [6.035, 7.671, 15.26], [7.357, 9.524, 13.909], [2.263, 3.845, 15.074], [8.346, 4.826, 5.398], [5.323, 3.71, 19.214], [3.491, 5.242, 21.792], [10.489, 10.491, 21.789], [8.794, 1.518, 20.054], [6.989, 7.77, 21.601], [3.427, 9.394, 17.91], [0.146, 6.568, 17.915], [3.477, 7.97, 19.457], [5.162, 6.495, 19.936], [1.793, 1.33, 19.891], [3.368, 6.502, 18.065], [10.49, 3.768, 23.177], [4.9, 5.859, 13.369], [8.738, 2.475, 23.549], [10.435, 1.16, 18.029], [1.74, 1.105, 22.071], [4.824, 2.768, 15.38], [5.239, 7.727, 23.557], [3.491, 3.767, 23.174], [8.225, 8.554, 16.349], [5.242, 1.104, 22.071], [8.817, 6.581, 20.036], [1.711, 6.582, 19.979], [2.558, 6.759, 14.877], [3.488, 2.516, 21.588], [8.953, 10.156, 17.439], [5.187, 1.264, 19.88], [1.744, 4.915, 23.608], [3.49, 10.489, 21.786], [8.74, 6.36, 22.088], [1.739, 2.474, 23.542], [3.518, 1.441, 17.948], [1.62, 5.322, 18.328], [8.74, 10.171, 23.605], [10.491, 5.244, 21.796], [7.135, 7.555, 19.449], [10.489, 9.024, 23.184], [1.716, 0.023, 18.286], [1.716, 3.857, 19.733], [5.24, 2.473, 23.543], [10.482, 2.52, 21.59], [8.943, 4.162, 16.589], [5.24, 4.914, 23.607], [10.403, 2.68, 19.332], [10.481, 7.771, 21.602], [8.737, 7.728, 23.563], [5.486, 8.884, 19.237], [6.989, 2.518, 21.589], [1.699, 9.094, 19.726], [8.739, 1.108, 22.074], [7.136, 2.373, 19.285], [5.242, 6.356, 22.085], [6.991, 3.767, 23.176], [3.908, 8.552, 14.014], [4.738, 5.514, 16.073], [9.486, 2.788, 15.353], [5.144, 0.061, 18.18], [3.49, 9.023, 23.18], [6.992, 5.243, 21.793], [1.741, 10.17, 23.602], [10.436, 7.869, 19.398], [5.239, 10.17, 23.603], [1.737, 7.728, 23.555], [8.742, 4.916, 23.609], [5.129, 5.397, 18.145], [3.465, 2.72, 19.507], [6.99, 9.022, 23.183], [0.266, 9.2, 17.652], [1.74, 6.357, 22.085], [6.991, 10.49, 21.789], [3.488, 7.768, 21.6], [7.21, 0.614, 18.235], [2.326, 7.198, 12.364], [9.48, 9.164, 13.105], [9.118, 5.014, 12.531], [9.984, 5.46, 15.144], [3.087, 2.767, 16.076], [7.177, 1.841, 14.514], [2.136, 1.315, 15.915], [1.262, 5.155, 13.599], [5.911, 3.792, 13.369], [6.868, 6.246, 17.948], [0.099, 7.646, 15.903], [5.294, 10.323, 13.921], [4.544, 6.726, 14.785], [8.618, 8.913, 19.094], [1.501, 0.734, 13.83], [8.617, 3.645, 18.707], [3.19, 3.907, 17.622]]}, "structure_after_r2SCAN": {"cell_angstrom": [10.5, 10.5, 29.0], "elements": "O Si Si Si O O O Si O O O Si Si O Si O Si Si Si O Si O O Si O O O Si Si O O O O O Si O O Si O O Si O O O O Si O O Si O O O O Si O Si O O O Si Si O O Si O O O O O O O O O O O O O O O Hf O O O Hf O O O Hf O O Hf O Hf O O O O Hf O O O Hf O O Hf O O Hf Hf Hf O O O Hf O Hf O O O O O Hf Hf Hf Hf O O O Hf Hf O O Hf O O O Hf Hf Hf O Hf O O O O Na O O Mo O O Na Na O Na Na Mo O Na O O", "tags": "00111100000110111001000110100110001110100111110011010100111110001101111012212111111212121221211121122221122121122121221212122111122212221121222111111111111111111", "positions_angstrom": [[3.377, 3.662, 6.068], [4.443, 4.417, 7.052], [7.279, 6.616, 9.266], [8.919, 5.519, 13.899], [9.997, 4.114, 9.92], [3.862, 8.641, 10.636], [4.053, 10.207, 8.517], [3.452, 9.07, 7.514], [10.32, 10.194, 5.882], [0.429, 7.787, 7.165], [9.6, 4.135, 7.38], [2.582, 7.96, 13.709], [4.594, 9.995, 10.039], [0.727, 4.237, 5.424], [6.375, 1.828, 15.368], [6.224, 9.885, 9.957], [9.156, 1.408, 11.497], [1.226, 7.245, 8.513], [0.24, 4.218, 8.498], [1.269, 8.797, 13.907], [5.361, 7.169, 6.996], [0.87, 9.965, 8.336], [9.397, 2.346, 5.391], [7.678, 8.23, 14.75], [10.486, 1.245, 10.463], [4.699, 8.564, 6.61], [9.575, 0.079, 15.212], [9.644, 3.925, 5.793], [10.428, 0.563, 9.012], [9.794, 1.393, 12.978], [8.306, 10.515, 11.341], [4.219, 6.012, 6.929], [7.773, 5.666, 8.024], [6.551, 6.678, 6.004], [3.633, 2.261, 11.493], [4.751, 3.529, 11.197], [7.851, 4.608, 14.62], [0.819, 9.331, 6.836], [6.771, 2.784, 16.614], [2.749, 7.837, 8.352], [1.814, 3.294, 6.271], [7.977, 7.954, 9.926], [4.201, 0.854, 10.825], [8.543, 7.102, 13.833], [5.79, 0.359, 15.644], [2.797, 7.368, 10.745], [6.019, 4.172, 6.659], [0.948, 5.666, 8.61], [7.831, 9.612, 10.034], [8.964, 10.162, 9.01], [9.992, 1.498, 7.758], [0.663, 3.638, 17.156], [1.41, 1.772, 5.86], [3.702, 4.278, 10.12], [2.364, 9.515, 6.386], [7.235, 5.285, 6.514], [3.4, 5.873, 10.283], [2.542, 3.162, 10.548], [1.256, 7.644, 10.113], [8.752, 4.377, 10.944], [9.1, 1.429, 14.527], [4.112, 3.984, 8.577], [5.928, 7.349, 8.524], [10.37, 1.303, 6.177], [8.307, 2.788, 11.204], [3.163, 1.913, 12.944], [1.483, 3.366, 7.869], [7.556, 5.409, 10.412], [6.182, 7.634, 15.203], [7.49, 9.371, 13.702], [2.381, 3.884, 14.549], [8.346, 4.826, 5.398], [5.7, 3.298, 18.853], [4.033, 4.686, 21.129], [11.032, 9.935, 21.126], [9.278, 0.901, 19.279], [7.531, 7.213, 20.938], [3.916, 8.826, 17.239], [0.67, 6.181, 17.294], [4.086, 7.44, 18.79], [5.816, 5.992, 19.231], [2.271, 0.834, 19.327], [3.996, 5.93, 17.452], [11.032, 3.212, 22.514], [5.218, 6.139, 12.926], [9.281, 1.918, 22.886], [11.061, 0.837, 17.431], [2.282, 0.548, 21.408], [5.128, 2.558, 14.547], [5.781, 7.17, 22.894], [4.033, 3.21, 22.511], [8.442, 8.393, 16.173], [5.784, 0.548, 21.408], [9.358, 6.081, 19.348], [2.261, 6.081, 19.322], [2.875, 6.639, 14.697], [4.031, 1.959, 20.925], [9.42, 10.004, 17.25], [5.712, 0.744, 19.254], [2.286, 4.358, 22.945], [4.032, 9.932, 21.123], [9.282, 5.804, 21.426], [2.281, 1.918, 22.879], [3.942, 0.834, 17.437], [2.16, 4.909, 17.693], [9.282, 9.615, 22.942], [11.033, 4.688, 21.133], [7.686, 7.08, 18.776], [11.031, 8.468, 22.521], [2.26, -0.468, 17.75], [2.257, 3.38, 19.061], [5.782, 1.917, 22.88], [11.025, 1.963, 20.927], [9.337, 4.269, 16.431], [5.783, 4.357, 22.944], [10.89, 2.282, 18.744], [11.023, 7.215, 20.94], [9.279, 7.172, 22.9], [6.027, 8.394, 18.542], [7.531, 1.961, 20.926], [2.297, 8.587, 19.144], [9.282, 0.551, 21.411], [7.504, 1.948, 18.75], [5.784, 5.8, 21.422], [7.534, 3.21, 22.514], [4.078, 8.535, 13.798], [5.185, 5.169, 15.384], [9.601, 2.673, 15.357], [5.58, -0.401, 17.507], [4.032, 8.466, 22.518], [7.534, 4.686, 21.13], [2.283, 9.613, 22.939], [10.977, 7.452, 18.817], [5.781, 9.613, 22.94], [2.279, 7.172, 22.892], [9.284, 4.359, 22.946], [5.75, 4.743, 17.465], [3.923, 2.201, 18.885], [7.532, 8.466, 22.52], [0.675, 8.85, 17.213], [2.282, 5.801, 21.422], [7.533, 9.933, 21.126], [4.03, 7.211, 20.937], [7.564, 0.379, 17.483], [2.409, 7.126, 12.276], [9.634, 9.122, 13.074], [9.3, 5.014, 12.329], [10.249, 5.4, 14.815], [3.341, 2.644, 15.196], [7.514, 1.698, 14.215], [2.387, 1.234, 15.414], [1.342, 5.227, 13.179], [6.185, 4.01, 13.156], [7.595, 5.559, 17.298], [0.195, 7.501, 15.534], [5.498, 10.188, 13.515], [4.821, 6.646, 14.49], [9.137, 8.531, 18.706], [1.433, 0.512, 13.612], [8.986, 3.236, 18.256], [3.697, 3.378, 16.901]]}, "run_times": ["melt and quench of 2 cells with the learned potential PET-MAD, 64 runs (161 atoms): 1,928 to 7,036 s each on 4 vCPUs (AMD EPYC, Intel Xeon).", "r²SCAN relaxation, 127 runs (161 atoms): 103 to 718 s each on 16 vCPUs (AMD EPYC, Intel Xeon).", "HSE06 single point, 4 runs (161 atoms): 745 to 790 s each on 16 vCPUs (AMD EPYC, Intel Xeon)."]}